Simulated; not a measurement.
{"formula": "CoTi4S8", "space_group": "C2/m", "property": "magnetic moments under pressure", "method": {"name": "r²SCAN, from cells of slightly less and more volume with the shape and atoms relaxed, at 0 K", "program": "dft", "known_error": "In our tests of r²SCAN on three strongly magnetic metals, the net moment's fall with pressure was within 12% of the measured one in two of them, but three times too small in YFe₂, and in 29 crystals whose d ln m/d ln V was 1 or more, another meta-GGA found no magnetic order in half, and typically differed by a factor of two in the rest."}, "notes": ["The remaining notes are on the crystal's structure and ground state.", "Without a U, r²SCAN can turn an insulating sulfide or selenide with moments into a metal, as r²SCAN did GaV₄S₈ in our tests, though most such metals had no gap in HSE06 either.", "r²SCAN can give a metal moments that are too large, or that the real one lacks, and can choose the wrong order."], "caution": "The crystal's structure or ground state is in some doubt; see the notes after the results.", "structure": {"cell": {"a": 11.382, "b": 6.829, "c": 8.179, "beta": 133.77}, "sites": [["Co", "2a", 0, 0, 0], ["Ti", "4h", 0, 0.258, 0.5], ["Ti", "4i", 0.2565, 0, 0.005], ["S", "4i", 0.0359, 0, 0.3289], ["S", "4i", 0.4562, 0, 0.666], ["S", "8j", 0.2067, 0.2464, 0.1669]], "relaxed_in": "r²SCAN", "starting_structure": "a calculated one from the Materials Project"}, "values": {"log_moment_slope_with_log_volume": 2.42, "hydrostatic_bulk_modulus_GPa": 61.8}, "ground_state": {"method": "r²SCAN", "program": "dft", "energy_above_hull_meV_per_atom": 0, "magnetic_order": "ferromagnetic", "kind_of_order_is_decided_in_this_method": false}, "notes_on_the_results": {"notes": ["With 2% less and more volume (steps of 0.02 in ln V), and the shape and atoms relaxed, in the same magnetic order, the pressure changes by +1.31 and −1.17 GPa, which is a bulk modulus of 61.8 GPa. Each 1% of volume changes a by 0.49%, b by 0.25% and c by 0.37%, and the angles too.", "The integral of the spin density's size, which is 0.22 μB per atom, changes by −4.73% when squeezed and by +4.96% when stretched, so d ln m/d ln V is 2.42. The net moment changes by +0.021 and −0.029 μB per formula unit.", "The remaining notes are on the crystal's structure and ground state.", "The magnetic order is undecided, since the lowest states are too close to rank with confidence."]}, "run_times": {"this_property": ["r²SCAN relaxation in a fixed cell, 7 runs (13 atoms, 360 k-points, spin-polarised): from 26 s (1 step) to 75 s (5 steps) on 16 vCPUs (AMD EPYC), summing to 6.1 min."]}}